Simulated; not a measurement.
{"fragment": "HCOOH", "formula": "CH2O2", "covered_by": "acac*, 3 in the cell, or 1.7 a nm²", "abbreviations": {"acac": "acetylacetonate, C5H7O2"}, "face": "Rh(211)", "about": "Part of a network of reactions for the thermal atomic layer deposition of Rh on itself. The slab was cut from the crystal at rev-vdW-DF2's lattice (a = 3.811 Å), and is 8.4 Å thick, with its lowest 50% of atoms held. It has (111) terraces three atoms wide, between (100) steps. In rev-vdW-DF2's tests of this slab with Cl, CO and an adatom, a finer k-mesh than the energies' moved an energy of adsorption by up to 0.02 eV (1.3%), a wider cell (where the site was the same) by 0.006 eV (0.4%), and more held layers by 0.03 eV (1.7%), where the percentages are of those energies' mean size. The clean slab has no moment in rev-vdW-DF2, but r²SCAN+rVV10 has a magnetic state that is 2 meV an atom lower, which isn't used.", "method": "Plane-wave PAW DFT in our DFT code. rev-vdW-DF2 made the structures and vibrations, from starts that learned potentials proposed, and r²SCAN+rVV10, optB88-vdW and RPBE are single points on those structures. optB88-vdW is close kin to rev-vdW-DF2, so their agreement shows little. RPBE has no dispersion, so it binds large fragments too weakly, to the slab and to each other. A star marks what is adsorbed. Energies are electronic, with no zero-point energy unless they say so. PET-MAD ran with D3 dispersion. The slab is Rh120, with its lowest 60 atoms held, in a cell of 1.78 nm² by 25 Å, with a dipole correction. Its k-mesh is 2×2 shifted for structures and 2×2 shifted for energies, which are extrapolated from a Gaussian smearing of 0.2 eV. Each energy had a search for lower electronic states. rev-vdW-DF2's also tested for a magnet, and the other methods have spin only where it found one. In a bond or a structure the slab's atoms are marked (s) and the layer's (l), and z is from the slab's highest atom under the layer alone. Atoms count as bonded within 1.22 times the sum of their covalent radii plus 0.1 Å, and hollows of different stacking aren't told apart. Wavenumbers are with the slab held still, so by the reduced mass the stretch of a bond to one of its atoms is too low, by up to about half where that atom is much the lighter. The layer is held still too, so the stretch of a heavy atom's bond to one of its light atoms can be several times too low. The layer's copies are spectators, and whatever the equation names is added to them. Every structure has that same count, which stay whole on the slab but are arranged anew, and its energy is taken against the layer alone, as its own search arranged it, which needn't be the lowest way. What is added can squeeze the spectators into the rest of a small cell, which can cost more than on a wide face at this coverage. Only a metal atom that is added, bare or in a complex, may bond to spectators, and not if one of its ligands is their like. Any other bond to one counts as another species, and so as another step. Whether such a layer would form, or last at a process's temperature, isn't tested here.", "the_layer_alone_in_rev-vdW-DF2": {"copies_by_their_bonds": {"C to 1 Rh (×2); O to 1 Rh (×2)": 2, "C to 1 Rh (×3); O to 1 Rh (×2)": 1}}, "known_errors": ["Against 9 binding energies of H, O and small molecules on Ru, Rh and Ir, derived from measurements, the mean absolute error was 0.33 eV (29% of the mean size) in rev-vdW-DF2, 0.49 (43%) in r²SCAN+rVV10, 0.33 (29%) in optB88-vdW and 0.29 (25%) in RPBE. In rev-vdW-DF2, all of them were too strong. RPBE's error is mostly that of NH₃ and two alkanes, which it binds too weakly or not at all. In rev-vdW-DF2, 7 differences between them of over 0.2 eV (0.61 on average) were 25% off, and 100% had the right sign. So rev-vdW-DF2 missed our pass mark (0.2 eV and 25%, with differences under 50% off and 85% right in sign). Trends between faces are barely tested. No measured case had a halogen, a precursor or a large ligand, or was on Mo or a compound.", "That check is of clean faces. Among spectators only two values were checked, water's binding among O on Ru and CO's barrier to burning among O on Rh (with 0.44 of a layer, against the measured 0.5), and the mean absolute error was 0.18 eV (20% of the mean size) in rev-vdW-DF2, 0.33 (37%) in r²SCAN+rVV10, 0.18 (21%) in optB88-vdW and 0.27 (30%) in RPBE. These are too few for a pass.", "A lower arrangement may exist. A fragment that is no step's reactant has seldom had such a start.", "Of 161 random states and tops on covered faces, a search twice as long from another seed found one lower by over 0.1 eV for 29 (18%), by 1.12 eV at most, and only a higher one for 25. It found one for 1 of the 2 that had none.", "In 14 random cases with no spin in the narrower cells, VASP's r²SCAN+rVV10 gave the saddles' heights over their two ends within 0.008 eV of this program's on average (1.0% of their mean size), and 0.04 eV at worst."], "search": "The learned potential PET-MAD relaxed 66 starts, and then 32 changes to the lowest. Some were set aside, as it bonded to a spectator (1 start); it broke up (1 start). Another learned potential relaxed the lowest again. DFT relaxed 4 of the proposed structures.", "reaction": "HCOOH(g) → HCOOH*", "its_energy_eV": {"covered": {"rev-vdW-DF2": -0.94, "r²SCAN+rVV10": -1.15, "optB88-vdW": -1.01, "signs": "agree"}, "clean": {"rev-vdW-DF2": -1.0, "r²SCAN+rVV10": -1.19, "optB88-vdW": -1.03, "RPBE": -0.38}}, "rise_from_the_clean_face_eV": {"rev-vdW-DF2": 0.05, "r²SCAN+rVV10": 0.05, "optB88-vdW": 0.02, "signs": "too near zero to tell"}, "in_rev-vdW-DF2": {"bonded": "O to 1 Rh", "bonded_on_the_clean_face": "O to 1 Rh", "bonds_to_the_slab_Å": {"O1–Rh(s)": [2.13]}, "own_bonds_Å": {"O1–C2": 1.23, "C2–H3": 1.1, "C2–O4": 1.31, "O4–H5": 1.02}, "bader_charge_e": -0.02, "bader_charges_e": {"O1": -1.1, "C2": 1.56, "H3": 0.1, "O4": -1.12, "H5": 0.55}, "work_function_eV": {"the_layer_alone": 4.52, "with_it": 4.31}, "wavenumbers_cm-1": "42 65 79 140 236 265 647 658 962 1134 1280 1345 1606 2917 3009", "to_the_nearest_spectators_Å": ["O4–H(l) 2.89", "O1–O(l) 3.17", "O4–C(l) 3.37"], "structure_Å": "O1 0.00 0.00 2.07; C2 0.78 0.76 2.64; H3 0.91 0.72 3.73; O4 1.54 1.68 2.08; H5 1.39 1.70 1.07; Rh(s) -0.27 -0.12 -0.05; H(l) 2.61 4.30 2.64; O(l) 0.35 -3.15 2.04; C(l) 4.68 0.58 2.62"}, "notes": ["Some of the clean face's values are from a cell of another width."], "run_times": ["a search for a fragment's layers with the learned potential PET-MAD (260 atoms): 11,988 s on 16 vCPUs (AMD EPYC).", "anneals by molecular dynamics, and relaxations with a learned potential, and not DFT (162 atoms): 139 s on one shared H100.", "relaxations with a learned potential, and not DFT, 2 runs (162 to 167 atoms): 3 s each on one shared H100.", "rev-vdW-DF2 relaxation of a slab in our DFT code, 8 runs (162 to 167 atoms): 449 to 2,996 s each on 16 vCPUs (AMD EPYC, Intel Xeon).", "rev-vdW-DF2 single point on a slab in our DFT code, with a search for lower electronic states, 4 runs (162 to 167 atoms): 250 to 1,102 s each on 16 vCPUs (AMD EPYC, Intel Xeon).", "a search for a fragment's poses with the learned potential PET-MAD (125 atoms): 779 s on 16 vCPUs (AMD EPYC).", "a search for a fragment's poses among spectators with the learned potential PET-MAD (167 atoms): 983 s on 16 vCPUs (AMD EPYC).", "r²SCAN+rVV10 single point on a slab in our DFT code, with a search for lower electronic states, 2 runs (162 to 167 atoms): 286 to 299 s each on 16 vCPUs (AMD EPYC).", "optB88-vdW single point on a slab in our DFT code, with a search for lower electronic states, 2 runs (162 to 167 atoms): 106 to 145 s each on 16 vCPUs (AMD EPYC).", "RPBE single point on a slab in our DFT code, with a search for lower electronic states, 2 runs (162 to 167 atoms): 88 to 128 s each on 16 vCPUs (AMD EPYC, Intel Xeon).", "rev-vdW-DF2 force constants of an adsorbate by finite differences in our DFT code (167 atoms): 1,592 s on 16 vCPUs (AMD EPYC)."]}